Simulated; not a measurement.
{"material": "amorphous SiO₂/largely crystalline HfO₂ with an oxide layer of 50% Ga and 50% Sr", "family": "dipole layers between amorphous silica and largely crystalline hafnia", "design": {"dopant": "Sr", "codopant": "Ga", "share": 50}, "added_cations_1e14_per_cm2": {"Ga": 3.63, "Sr": 3.63}, "method": "Learned potentials made this structure. NEP89 quenched the two films, and PET-MAD relaxed them, and then, with every mass set to 25 u, melted the middle of the stack at 5000 K, held it at 3200 K for 4.5 ps, cooled it to 1400 K in 9 ps and then to 100 K, and relaxed it. r²SCAN at 500 eV (PAW, Γ point, dipole correction) then relaxed it for up to 12 steps, towards 0.12 eV/Å. Atoms tagged 0 stayed where the potentials put them, and those tagged 2 moved as one body. The undoped stacks' and crystalline oxides' values were calculated beforehand in the DFT code, with the same PAW files. A threshold shift is the vacuum step of a blank, which is the same stack with a layer of HfO₂, less this stack's.", "check_against_measurements": "This method missed its check: for six elements, differences between mean shifts were 0.32 V off, where 0.25 was allowed and predicting no change gives 0.44. That supports a large change's direction, and not its size. The other quantities are unchecked. No measured shift was compared for Ga. Measured with Sr alone, in other stacks: the most negative of five caps of unknown dose (Kirsch et al., Applied Physics Letters, 2008), whose shifts were 0.25 to 0.6 V in size (Sivasubramani et al., VLSI Symposium 2007).", "limits": "There is no silicon channel, gate metal or fixed charge, and the layer was put at the interface by hand. The potentials have no explicit long-range electrostatics. PET-MAD's energies favour large dipoles more than r²SCAN's do, so it probably exaggerates differences between layers. The slab's free faces can set its gap. The melt's height is fixed by an assumed volume for each oxide, which the added thickness mostly repeats.", "note": "This is one small glass. Its step scatters from glass to glass by 0.6 to 1.2 V, depending on the layer, so only the mean of many is a prediction. A state's shares are as the DFT code divides it among the atoms, and another division would give other shares.", "zero_of_the_shifts": "The blank only adds HfO₂ to HfO₂, which should shift nothing, yet its vacuum step lies 0.26 ± 0.05 V from that of the stack with no layer, for an unknown cause. So the zero of these shifts is unsure by about that much, and those from the blank were mostly more negative than the measured ones.", "threshold_shift_of_all_cells_V": {"mean": -0.615, "standard_error": 0.08, "cells": 128, "mean_from_the_stack_with_no_layer": -0.35}, "r2SCAN": {"vacuum_step_hafnia_less_silica_eV": -0.168, "slab_gap_eV": 3.74, "highest_filled_state_shares": {"O": 0.94, "Si": 0.0, "Hf": 0.05, "Sr": 0.01, "Ga": 0.0}, "lowest_empty_state_shares": {"O": 0.61, "Si": 0.06, "Hf": 0.09, "Sr": 0.04, "Ga": 0.2}, "threshold_shift_V": -1.44, "largest_force_left_eV_per_angstrom": 0.107, "dopants": {"Ga": {"effective_coordination_number": 3.85, "oxygen_bond_angstrom": 1.867, "share_of_its_oxygens_on_Si": 0.23, "share_of_its_oxygens_on_Hf": 0.69}, "Sr": {"effective_coordination_number": 4.47, "oxygen_bond_angstrom": 2.523, "share_of_its_oxygens_on_Si": 0.44, "share_of_its_oxygens_on_Hf": 0.56}}, "Si_O_Si_bridges": 42, "oxygens_on_one_Si": 12, "O_O_bonds": 0}, "structure_from_the_learned_potentials": {"cell_angstrom": [10.5, 10.5, 29.0], "elements": "O O O Si O Si O Si O O O Si Si O Si O Si O O Si O O O Si Si O O O Si Si O Si O Si O Si O Si O Si O O Si O Si O O O O Si O O O O O O O O O O Si O Si O Si O O O O O Si O Hf Hf O Hf O O O O O O Hf O Hf Hf O Hf O Hf O O O O O Hf Hf Hf O O Hf O Hf O O O O Hf Hf O O O Hf O O O Hf O O Hf O O O Hf O O O O O O Hf O Hf O O O Hf O O Hf O O Hf O O O O O Sr Sr Ga O O O Sr Ga O Sr Ga O Ga O", "tags": "111010011010001111101001000000111001010101100100101101010011110010001110222112122122121111221112111212121121212122121122212221212111212212121221111111111111111111", "positions_angstrom": [[2.499, 6.001, 10.098], [5.15, 2.909, 10.882], [4.579, 0.428, 9.959], [3.048, 6.274, 8.585], [6.013, 7.588, 13.379], [3.704, 4.766, 6.12], [3.866, 1.414, 7.63], [4.644, 1.41, 11.253], [0.553, 0.152, 12.18], [5.513, 8.206, 5.505], [6.653, 4.737, 12.248], [8.765, 9.824, 6.438], [5.03, 0.634, 8.447], [2.208, 0.648, 5.681], [2.159, 10.422, 11.9], [5.724, 0.634, 12.208], [5.65, 6.987, 9.17], [9.943, 8.166, 12.065], [8.536, 1.612, 9.922], [8.962, 6.721, 6.629], [0.254, 5.566, 14.902], [8.94, 5.704, 7.908], [10.147, 10.12, 5.593], [1.452, 4.871, 14.107], [7.987, 1.631, 8.424], [7.657, 6.452, 5.658], [0.04, 3.918, 9.066], [5.44, 9.821, 7.555], [5.764, 9.775, 5.948], [8.961, 4.293, 8.705], [3.153, 1.313, 11.935], [7.328, 0.617, 12.58], [1.009, 1.467, 9.342], [3.611, 1.467, 6.03], [2.461, 5.691, 5.517], [6.561, 7.03, 14.767], [8.666, 0.412, 7.627], [8.656, 2.764, 11.037], [1.766, 6.825, 7.763], [0.99, 10.323, 9.254], [6.324, 6.992, 7.702], [8.262, 4.176, 10.21], [2.506, 4.916, 11.296], [6.371, 1.542, 8.497], [6.106, 6.777, 6.097], [8.345, 10.214, 11.723], [8.414, 3.063, 7.775], [5.112, 5.533, 5.694], [2.172, 9.852, 10.324], [1.471, 6.856, 6.154], [6.268, 7.862, 10.325], [10.13, 9.74, 9.888], [4.819, 0.511, 5.353], [4.024, 5.017, 11.906], [8.879, 8.308, 7.034], [5.561, 5.424, 9.842], [3.632, 4.993, 7.74], [3.628, 3.132, 5.707], [2.922, 9.526, 12.962], [10.235, 2.837, 11.388], [9.885, 9.63, 11.516], [6.086, 5.456, 14.989], [1.202, 9.896, 6.1], [1.726, 8.403, 5.62], [5.435, 4.496, 11.206], [1.096, 9.805, 7.704], [4.09, 7.516, 8.783], [7.354, 10.024, 5.621], [7.757, 2.224, 12.284], [2.139, 3.5, 10.625], [0.75, 2.875, 10.085], [10.402, 6.494, 5.887], [4.055, 9.506, 23.213], [9.312, 9.501, 23.225], [5.202, 0.753, 23.647], [7.437, 10.014, 15.969], [1.507, 3.975, 19.83], [0.276, 2.501, 21.828], [6.318, 8.08, 16.007], [5.527, 6.005, 21.828], [5.198, 4.256, 23.642], [1.596, 5.849, 17.797], [4.051, 6.002, 23.212], [8.058, 2.501, 21.642], [8.132, 2.408, 19.558], [1.393, 0.753, 22.11], [4.284, 9.776, 18.345], [5.593, 7.948, 18.226], [0.033, 3.205, 16.946], [7.809, 5.814, 19.411], [0.278, 9.503, 21.83], [8.053, 6.005, 21.641], [6.933, 9.597, 17.984], [6.286, 5.902, 18.051], [4.269, 7.717, 19.782], [1.388, 7.752, 22.106], [5.335, 4.003, 18.271], [5.673, 0.781, 18.254], [1.146, 9.662, 18.102], [2.762, 0.758, 23.586], [2.628, 9.498, 19.464], [10.455, 7.747, 23.64], [2.972, 6.268, 19.422], [5.197, 7.753, 23.644], [4.251, 2.143, 18.767], [9.13, 8.724, 16.481], [8.016, 0.753, 23.604], [9.658, 6.851, 15.958], [4.052, 2.502, 23.215], [6.764, 0.879, 20.012], [2.801, 6.0, 21.624], [1.994, 0.837, 20.004], [1.389, 4.251, 22.108], [2.807, 9.514, 21.625], [3.982, 4.585, 19.574], [5.533, 9.506, 21.833], [0.215, 4.487, 18.345], [9.223, 0.681, 16.049], [2.758, 4.254, 23.581], [9.31, 2.499, 23.225], [0.273, 6.0, 21.825], [7.062, 7.649, 19.818], [8.012, 7.754, 23.598], [6.643, 4.254, 22.124], [10.455, 4.25, 23.643], [6.706, 4.242, 20.019], [2.805, 2.501, 21.624], [2.844, 5.554, 14.839], [2.759, 7.755, 23.576], [9.205, 4.241, 19.603], [0.399, 9.864, 16.349], [6.812, 2.572, 17.966], [9.307, 5.999, 23.224], [7.406, 0.11, 14.072], [8.012, 4.252, 23.598], [8.062, 9.511, 21.642], [10.199, 2.354, 15.254], [10.459, 0.75, 23.645], [4.202, 3.89, 16.688], [6.647, 0.754, 22.128], [1.037, 7.918, 15.835], [5.532, 2.503, 21.834], [6.642, 7.754, 22.125], [8.537, 3.315, 14.595], [3.805, 7.063, 17.407], [9.485, 1.219, 19.101], [5.182, 3.135, 14.075], [1.257, 0.824, 15.363], [7.955, 6.991, 11.917], [4.278, 7.97, 11.847], [2.798, 2.57, 19.765], [8.193, 6.82, 14.615], [1.591, 7.757, 20.0], [5.768, 0.623, 16.227], [3.741, 1.138, 14.679], [6.926, 3.802, 13.915], [1.551, 5.321, 12.528], [9.026, 9.489, 19.412], [4.47, 4.535, 15.062], [1.353, 3.284, 14.276], [2.382, 6.723, 16.34], [9.263, 6.048, 17.782]]}, "structure_after_r2SCAN": {"cell_angstrom": [10.5, 10.5, 29.0], "elements": "O O O Si O Si O Si O O O Si Si O Si O Si O O Si O O O Si Si O O O Si Si O Si O Si O Si O Si O Si O O Si O Si O O O O Si O O O O O O O O O O Si O Si O Si O O O O O Si O Hf Hf O Hf O O O O O O Hf O Hf Hf O Hf O Hf O O O O O Hf Hf Hf O O Hf O Hf O O O O Hf Hf O O O Hf O O O Hf O O Hf O O O Hf O O O O O O Hf O Hf O O O Hf O O Hf O O Hf O O O O O Sr Sr Ga O O O Sr Ga O Sr Ga O Ga O", "tags": "111010011010001111101001000000111001010101100100101101010011110010001110222112122122121111221112111212121121212122121122212221212111212212121221111111111111111111", "positions_angstrom": [[2.463, 6.031, 10.076], [5.063, 2.957, 10.859], [4.538, 0.445, 9.947], [3.048, 6.274, 8.585], [5.822, 7.729, 13.316], [3.704, 4.766, 6.12], [3.866, 1.414, 7.63], [4.571, 1.454, 11.229], [0.472, 0.198, 12.13], [5.513, 8.206, 5.505], [6.563, 4.79, 12.242], [8.765, 9.824, 6.438], [5.03, 0.634, 8.447], [2.208, 0.648, 5.681], [2.078, 10.463, 11.897], [5.664, 0.707, 12.173], [5.644, 6.993, 9.17], [9.89, 8.204, 12.058], [8.548, 1.627, 9.913], [8.962, 6.721, 6.629], [0.022, 5.803, 14.771], [8.94, 5.704, 7.908], [10.147, 10.12, 5.593], [1.252, 5.089, 14.047], [7.987, 1.631, 8.424], [7.657, 6.452, 5.658], [0.04, 3.918, 9.066], [5.44, 9.821, 7.555], [5.764, 9.775, 5.948], [8.961, 4.293, 8.705], [3.074, 1.351, 11.892], [7.266, 0.654, 12.534], [1.0, 1.474, 9.355], [3.611, 1.467, 6.03], [2.461, 5.691, 5.517], [6.347, 7.239, 14.737], [8.666, 0.412, 7.627], [8.634, 2.78, 11.033], [1.766, 6.825, 7.763], [0.962, 10.329, 9.253], [6.324, 6.992, 7.702], [8.243, 4.183, 10.199], [2.433, 4.972, 11.293], [6.371, 1.542, 8.497], [6.106, 6.777, 6.097], [8.266, 10.223, 11.676], [8.414, 3.063, 7.775], [5.112, 5.533, 5.694], [2.13, 9.847, 10.332], [1.471, 6.856, 6.154], [6.257, 7.891, 10.302], [10.091, 9.745, 9.858], [4.819, 0.511, 5.353], [3.943, 5.068, 11.911], [8.879, 8.308, 7.034], [5.505, 5.444, 9.838], [3.632, 4.993, 7.74], [3.628, 3.132, 5.707], [2.828, 9.588, 12.975], [10.21, 2.858, 11.394], [9.814, 9.656, 11.485], [5.868, 5.662, 14.966], [1.202, 9.896, 6.1], [1.726, 8.403, 5.62], [5.347, 4.538, 11.211], [1.096, 9.805, 7.704], [4.09, 7.516, 8.783], [7.354, 10.024, 5.621], [7.737, 2.238, 12.264], [2.107, 3.537, 10.638], [0.732, 2.883, 10.102], [10.402, 6.494, 5.887], [3.769, 9.809, 23.144], [9.026, 9.804, 23.156], [4.916, 1.056, 23.578], [7.249, 10.238, 15.953], [1.232, 4.271, 19.776], [-0.01, 2.804, 21.76], [6.08, 8.31, 15.95], [5.242, 6.308, 21.759], [4.912, 4.559, 23.573], [1.316, 6.116, 17.715], [3.765, 6.306, 23.144], [7.772, 2.804, 21.573], [7.851, 2.692, 19.498], [1.107, 1.056, 22.042], [4.03, 10.08, 18.252], [5.335, 8.238, 18.174], [-0.152, 3.449, 16.906], [7.538, 6.098, 19.343], [-0.007, 9.806, 21.761], [7.767, 6.308, 21.573], [6.691, 9.871, 17.942], [6.026, 6.186, 17.982], [3.978, 8.031, 19.712], [1.102, 8.055, 22.038], [5.063, 4.301, 18.224], [5.427, 1.073, 18.176], [0.934, 9.939, 18.004], [2.476, 1.061, 23.517], [2.385, 9.789, 19.397], [10.169, 8.05, 23.571], [2.684, 6.576, 19.358], [4.912, 8.056, 23.575], [3.999, 2.428, 18.719], [8.916, 8.937, 16.445], [7.73, 1.056, 23.535], [9.468, 7.081, 15.915], [3.767, 2.806, 23.146], [6.465, 1.18, 19.941], [2.515, 6.302, 21.555], [1.734, 1.133, 19.92], [1.103, 4.554, 22.039], [2.521, 9.817, 21.556], [3.688, 4.887, 19.498], [5.247, 9.809, 21.765], [-0.05, 4.747, 18.294], [9.024, 0.915, 16.013], [2.472, 4.557, 23.512], [9.024, 2.802, 23.156], [-0.013, 6.303, 21.756], [6.782, 7.932, 19.75], [7.727, 8.057, 23.53], [6.357, 4.557, 22.055], [10.169, 4.553, 23.574], [6.424, 4.54, 19.949], [2.52, 2.804, 21.555], [2.626, 5.792, 14.77], [2.473, 8.058, 23.507], [8.921, 4.509, 19.528], [0.18, 10.086, 16.263], [6.538, 2.87, 17.892], [9.021, 6.302, 23.155], [7.319, 0.122, 14.015], [7.726, 4.555, 23.529], [7.776, 9.814, 21.574], [10.017, 2.577, 15.23], [10.173, 1.053, 23.576], [3.919, 4.178, 16.645], [6.362, 1.057, 22.059], [0.821, 8.152, 15.746], [5.246, 2.806, 21.766], [6.357, 8.057, 22.056], [8.344, 3.511, 14.576], [3.537, 7.35, 17.36], [9.2, 1.494, 19.058], [4.984, 3.324, 14.085], [1.046, 1.04, 15.27], [7.859, 7.073, 11.988], [4.167, 8.095, 11.723], [2.531, 2.86, 19.697], [7.979, 7.028, 14.607], [1.299, 8.064, 19.922], [5.591, 0.881, 16.14], [3.549, 1.322, 14.684], [6.721, 4.002, 13.977], [1.423, 5.44, 12.448], [8.809, 9.75, 19.373], [4.238, 4.751, 15.01], [1.162, 3.508, 14.256], [2.154, 6.957, 16.268], [9.019, 6.299, 17.721]]}, "run_times": ["melt and quench of 2 cells with the learned potential PET-MAD, 64 runs (162 atoms): 2,303 to 5,479 s each on 4 vCPUs (AMD EPYC, Intel Xeon).", "r²SCAN relaxation, 128 runs (162 atoms): 106 to 926 s each on 16 vCPUs (AMD EPYC, Intel Xeon).", "HSE06 single point, 4 runs (162 atoms): 407 to 569 s each on 16 vCPUs (AMD EPYC)."]}